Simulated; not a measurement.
{"material": "amorphous Zr₅₀Si₃₁Al₁₉", "nominal_atomic_percent": {"Al": 19.0, "Si": 31.0, "Zr": 50.0}, "how_its_cells_were_made": "The learned potential PET-MAD-S 1.6 cooled 6 melts of about 100 atoms (starting temperature 2300 to 2900 K) at 26 to 31 K/ps, with its pressure corrected to DFT's, to 45% of their starting temperature, and then to 300 K in a few ps. VASP, in r²SCAN at one k-point, without spin, then relaxed each glass's atoms and volume at 0 K. So fast a quench leaves more disorder than a real glass has, and the composition may really crystallise or unmix.", "cell": "Number 3 of 6. One cell's values scatter about the glass's.", "atoms_in_the_cell": {"Al": 18, "Si": 30, "Zr": 48}, "structure": {"method": "A learned potential's quench, relaxed in r²SCAN by VASP.", "cubic_cell_side_angstrom": 12.201, "positions_angstrom": {"Al": [[1.36, 7.2, 9.07], [0.34, 11.11, 1.21], [0.03, 12.13, 7.83], [6.58, 5.93, 0.85], [2.57, 2.8, 0.41], [8.6, 7.65, 0.72], [8.69, 5.76, 2.49], [3.31, 2.7, 7.75], [10.84, 1.24, 5.97], [10.64, 6.86, 11.0], [10.07, 11.82, 0.93], [3.35, 7.4, 7.26], [4.51, 3.63, 2.17], [1.31, 1.8, 10.45], [7.6, 11.77, 6.77], [10.32, 9.46, 1.68], [7.57, 3.45, 7.01], [11.65, 9.06, 9.37]], "Si": [[10.93, 2.46, 10.44], [1.85, 0.74, 2.07], [3.61, 2.94, 5.19], [5.66, 11.64, 8.44], [6.52, 8.83, 11.46], [9.43, 7.71, 8.92], [3.67, 11.29, 5.34], [8.22, 11.72, 9.48], [11.97, 5.28, 8.41], [6.43, 4.78, 8.86], [5.98, 3.19, 4.52], [1.29, 7.56, 5.78], [6.13, 7.92, 5.0], [7.34, 3.77, 11.44], [6.31, 8.22, 2.52], [9.55, 1.74, 2.07], [1.74, 10.27, 9.94], [8.18, 4.5, 4.65], [5.63, 7.08, 8.34], [7.76, 9.39, 6.03], [0.16, 3.06, 5.19], [10.23, 6.33, 4.51], [4.83, 11.22, 1.46], [11.83, 11.11, 5.56], [1.67, 8.04, 2.3], [3.85, 1.95, 10.52], [3.37, 5.14, 4.09], [2.85, 6.73, 11.24], [7.33, 0.59, 2.36], [0.26, 4.39, 1.43]], "Zr": [[2.54, 10.57, 2.96], [11.2, 7.32, 6.88], [2.73, 11.86, 11.95], [5.85, 11.33, 11.03], [11.61, 11.81, 10.49], [0.67, 5.8, 3.94], [10.58, 3.8, 3.27], [4.43, 1.04, 3.32], [8.62, 1.33, 11.53], [0.65, 4.76, 10.96], [2.65, 5.7, 1.53], [2.98, 0.04, 8.64], [5.37, 1.18, 6.31], [7.49, 6.59, 10.49], [1.59, 9.81, 7.08], [12.0, 1.82, 0.65], [3.65, 5.24, 9.07], [1.87, 4.91, 6.53], [8.25, 1.69, 4.73], [4.21, 8.55, 0.9], [5.05, 5.13, 6.37], [1.8, 0.93, 5.75], [5.56, 1.54, 0.36], [9.29, 11.16, 4.14], [3.47, 7.83, 4.34], [11.72, 0.6, 3.43], [1.82, 3.06, 3.21], [9.9, 4.29, 0.2], [9.38, 4.51, 9.28], [0.24, 2.67, 8.07], [10.29, 4.22, 6.35], [11.99, 8.98, 3.99], [11.28, 6.79, 1.67], [7.92, 6.61, 6.77], [4.06, 8.84, 9.78], [7.18, 9.28, 8.8], [8.69, 8.36, 3.71], [5.99, 10.6, 3.99], [6.23, 2.04, 9.29], [4.7, 4.5, 11.55], [5.97, 5.77, 3.52], [9.44, 1.53, 8.25], [5.06, 9.65, 6.83], [9.27, 9.66, 11.02], [7.49, 10.34, 1.32], [0.9, 8.67, 11.93], [7.32, 3.31, 2.12], [9.96, 10.29, 7.52]]}}, "density": {"method": "The volume that VASP's r²SCAN gave after the learned potential's quench.", "known_error": "Against 31 measured amorphous metals it was 3% high on average, and its root-mean-square error in a change was 9%.", "g_per_cm3": 5.22}, "resistivity": {"method": "Calculated by the Kubo–Greenwood formula, in r²SCAN without spin, by our plane-wave PAW DFT code, at 500 eV on a shifted 3×3×3 mesh. The formula's delta function is broadened to a half-width of 0.1 eV at 1/e of its height. The conductivity is averaged over the axes. The structure is VASP's relaxed one, with no thermal motion, so the temperature enters only by the Fermi function. Spin–orbit coupling, localisation beyond the cell, and a real sample's impurities, voids and surfaces are left out.", "known_error": "It narrowly missed our bar on 93 measured amorphous metals with under 40% of Mn, Fe and Co. It was about 10% low on average, and the root-mean-square error of the logarithm was 26% (32% among films), against 53% for one constant. By a split made afterwards, the 71 that are based on transition metals give 21% against 28%, with 83% of clearly different pairs in the right order, where our bar is 85%. All ten that measure over 300 µΩ cm came out at 0.4 to 0.7 of that. Only one of the 93 held nitrogen, and none was a boride or phosphide of an early transition metal.", "cautions": ["Some of these results are doubtful; see the notes after them."], "at_300_k_microohm_cm": 228.0, "at_other_broadenings_microohm_cm": {"0.05 eV": 263.0, "0.2 eV": 223.0, "0.4 eV": 212.0}, "notes_on_the_results": {"cautions": ["In this cell, the program found no broadening at which the conductivity is level at 300 K.", "The ten checked alloys that were calculated at over 200 µΩ cm came out at 0.5 to 1.4 of their measured values, and mostly too low."]}}, "density_of_states": {"method": "Our sums over the same levels, in r²SCAN without spin, by our plane-wave PAW DFT code, each broadened by exp(−x²/s²) with s = 0.15 eV, and counting both spins.", "known_error": "It wasn't checked against measurements. A measured Sommerfeld coefficient is larger than the bare one, by the electrons' coupling to vibrations and spins.", "at_the_fermi_level_per_ev_and_atom": 0.54}, "run_times": ["r²SCAN ground state and Kubo–Greenwood sums in our DFT code (96 atoms): 158 s on 16 vCPUs (AMD EPYC)."]}